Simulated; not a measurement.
{"formula": "RbAuThSe3", "space_group": "Cmcm", "property": "band gap", "method": {"name": "HSE06, without phonons or spin–orbit coupling, but for the values that name the coupling", "program": "dft", "known_error": "In our tests on 150 semiconductors to which it gave 1 to 4 eV, HSE06 missed the measured gap by 0.3 eV on average, and was up to about 1 eV too narrow in ionic ones."}, "notes": ["The change that spin–orbit coupling makes to the gap is from HSE06 made self-consistent with it.", "In our tests on 16 gaps under 4 eV, HSE06 with the coupling was 0.2 eV narrower than measured on average, and it can be 1 eV narrower in an ionic crystal.", "Coordinates of k are in the reciprocal axes of the conventional cell."], "values": {"band_gap_eV": 2.45, "gap_type": "indirect, but nearly direct", "valence_top_at": "Γ", "conduction_bottom_at": "zone-boundary point k = (0, 1, 0)", "least_direct_gap_eV": 2.47, "least_direct_gap_at": "Γ", "band_gap_with_spin_orbit_eV": 2.4, "gap_type_with_spin_orbit": "direct, or nearly so", "least_direct_gap_with_spin_orbit_eV": 2.4}, "structure": {"cell": {"a": 4.265, "b": 14.962, "c": 10.905}, "sites": [["Rb", "4c", 0, 0.2512, 0.25], ["Au", "4c", 0, 0.5397, 0.25], ["Th", "4a", 0, 0, 0], ["Se", "4c", 0, 0.9296, 0.25], ["Se", "8f", 0, 0.3693, 0.548]], "relaxed_in": "r²SCAN+rVV10", "starting_structure": "a calculated one from the Open Quantum Materials Database"}, "ground_state": {"method": "r²SCAN+rVV10", "program": "dft", "energy_above_hull_meV_per_atom": 0, "band_gap_eV": 1.97, "band_gap_with_spin_orbit_eV": 1.91, "magnetic_order": "none"}, "run_times": {"this_property": ["HSE06 single point with band energies (12 atoms, 48 k-points, bands at 2 k-points): 63 s on 16 vCPUs (Intel Xeon).", "HSE06 single point (12 atoms, 12 k-points): 20 s on 16 vCPUs (Intel Xeon).", "HSE06+SOC single point (12 atoms, 12 k-points): 3.0 min on 16 vCPUs (Intel Xeon).", "Together these used 69 vCPU-minutes."]}}